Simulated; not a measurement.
{"formula": "PbCdGeO5", "space_group": "C2/c", "property": "spin–orbit splittings at the band edges", "method": {"name": "r²SCAN with spin–orbit coupling", "program": "dft", "known_error": "In our tests on 11 semiconductors with no atom heavier than tellurium, r²SCAN's split-off energies were typically 5% under the measured ones (in Carrier and Wei, arXiv:cond-mat/0403409), while its gaps are usually too narrow, and its spin splittings have had only one test against measurement (Sakano et al., arXiv:1205.3005)."}, "notes": ["The bands, and so the gap, were made self-consistent with spin–orbit coupling, with no atom moved.", "The crystal has an inversion, which with time reversal keeps every level twofold, so no band's spins are split.", "Coordinates of k are in the reciprocal axes of the conventional cell.", "The remaining notes are on the crystal's structure and ground state.", "The gap of an oxide of Zn, Cd, In or tetravalent Sn in r²SCAN is often half the real one."], "values": {"r²SCAN_gap_without_the_coupling_eV": 1.32, "r²SCAN_gap_with_the_coupling_eV": 1.33, "valence_top_at": "zone-boundary point k = (0.5, 0.5, 0)", "conduction_bottom_at": "Γ", "valence_spin_splitting_meV": 0, "valence_spin_splitting_coefficient_α_eV_Å": 0, "conduction_spin_splitting_meV": 0, "conduction_spin_splitting_coefficient_α_eV_Å": 0}, "structure": {"cell": {"a": 6.891, "b": 9.118, "c": 7.487, "beta": 113.32}, "sites": [["Pb", "4a", 0, 0, 0], ["Cd", "4e", 0, 0.34, 0.25], ["Ge", "4e", 0, 0.6783, 0.25], ["O", "4e", 0, 0.1012, 0.25], ["O", "8f", 0.1282, 0.211, 0.6381], ["O", "8f", 0.166, 0.4466, 0.9229]], "relaxed_in": "r²SCAN", "starting_structure": "a calculated one from the Alexandria database"}, "ground_state": {"method": "r²SCAN", "program": "dft", "energy_above_hull_meV_per_atom": 27, "magnetic_order": "none"}, "notes_on_the_results": {"notes": ["Without the coupling, neither edge is a threefold level that lies clear of the other bands, so no split-off energy is given."]}, "run_times": {"this_property": ["r²SCAN+SOC single point with band energies (16 atoms, 45 k-points, with a search for the band edges over many further k-points): 23 s on 16 vCPUs (Intel Xeon)."]}}